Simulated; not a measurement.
{"formula": "Y2Cu", "space_group": "C2/m", "property": "plasma frequency and Fermi velocity", "method": {"name": "r²SCAN", "program": "The DFT code and BoltzTraP2 26.3.1", "known_error": "In our tests on 28 metals, its plasma frequencies missed the measured ones by 13% in the median and were mostly too high, most of all in the magnets Fe and FeSn, at 1.7 and 2.6 times the measured."}, "notes": ["BoltzTraP2 interpolated the bands from 2770 irreducible k-points. The sums over the Fermi surface are at 300 K, without spin–orbit coupling. The plasma frequency is Drude's, unscreened. All electrons are taken to have one mean free path λ, which isn't calculated. Correlations that make electrons heavier are left out.", "These are the figures of the magnetic order that is given, and can change much with that order.", "The remaining notes are on the crystal's structure and ground state.", "r²SCAN can give a metal moments that are too large, or that the real one lacks, and can choose the wrong order."], "caution": "The crystal's structure or ground state is in some doubt; see the notes after the results.", "structure": {"cell": {"a": 12.645, "b": 3.667, "c": 8.202, "beta": 126.05}, "sites": [["Y", "4i", 0.0912, 0, 0.3853], ["Y", "4i", 0.3387, 0, 0.93], ["Cu", "4i", 0.3811, 0, 0.3243]], "relaxed_in": "r²SCAN", "starting_structure": "a calculated one from the Alexandria database"}, "values": {"plasma_frequency_eV": 2.44, "rms_fermi_velocity_1e5_m_per_s": 2.7, "resistivity_times_mean_free_path_1e-16_ohm_m2": 24.5, "lowest_plasma_frequency_eV": 1.79, "highest_plasma_frequency_eV": 2.9, "resistivity_times_mean_free_path_along_best_axis_1e-16_ohm_m2": 18.8, "resistivity_times_mean_free_path_along_worst_axis_1e-16_ohm_m2": 44.0, "spin_polarisation_of_current_percent": -18}, "ground_state": {"method": "r²SCAN", "program": "dft", "energy_above_hull_meV_per_atom": 21, "magnetic_order": "ferromagnetic", "kind_of_order_is_decided_in_this_method": false}, "notes_on_the_results": {"notes": ["The plasma frequency is 2.90 eV along b, 2.49 at 13° from the normal to the ab plane and 1.79 at 13° from a, with a root mean square of 2.44.", "The resistivity times λ is 18.8 × 10⁻¹⁶ Ω m² along b, 21.4 at 14° from the normal to the ab plane and 44.0 at 14° from a, with a harmonic mean of 24.5.", "The mean plasma frequency is 1.56 eV for the majority spin and 1.87 eV for the minority spin, which add in squares. In these sums the two spins have 0.37 and 0.42 states per eV and atom, with root-mean-square velocities of 2.53 and 2.85 × 10⁵ m/s. With one relaxation time, the current's spin polarisation is 18%, in favour of the minority spin.", "The remaining notes are on the crystal's structure and ground state.", "Another structure of this formula, one built by analogy with a form of Y₂Au, in space group Pnma, lies 18 meV per atom below the crystal.", "The magnetic order is undecided, since a rougher run with opposed spins, which are slight within the atomic spheres, ended near or below parallel spins and wasn't followed up."]}, "run_times": {"this_property": ["r²SCAN single point with band energies, 11 runs (6 atoms, 648 k-points, spin-polarised): from 17 s (bands at 692 k-points) to 58 s (bands at 693 k-points) on 16 vCPUs, summing to 5.2 min.", "BoltzTraP2, band interpolation and Boltzmann transport, 4 runs (6 atoms, 11 bands): from 6 s (148 irreducible k-points) to 38 s (2,770 irreducible k-points) on 4 vCPUs (Intel Xeon), summing to 56 s.", "Together these used 87 vCPU-minutes."]}}